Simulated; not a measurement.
{"property": "migration barrier of a dopant or an impurity", "host": "Ti", "host_structure": "hcp", "guest": "Ga", "defect": "Ga on a site of Ti, paired with a vacancy of Ti", "definition": "The highest point of the lowest path that was found on which the guest can travel without end in at least one direction, counted from the defect's lowest form (a form is a relaxed local minimum). As for diffusion in equilibrium, the path needn't pass through that form, though a guest that starts there has to get out of it first. Only paths on which the vacancy stays within 4.2 Å of the guest's site count, so the path has any way that the vacancy needs round the guest as well as their exchange. It leaves out the energy to form the vacancy.", "method": "Plane-wave PAW DFT in our DFT code, on the host's r²SCAN lattice, with the supercell fixed and all atoms free. Forms were relaxed from many starts and joined by climbing-image elastic bands, in r²SCAN at 420 eV, in 96 sites with 2×2×2 k-points. In all it took 8 relaxations and 12 bands in r²SCAN. r²SCAN's barrier is from single points on the deciding structures, at 520 eV with 4×4×3 k-points. It has no spin polarisation. There is no zero-point, thermal, spin–orbit or added dispersion term.", "known_errors": "r²SCAN missed 10 measured activation energies of solutes in Cu and Al by 0.23 eV on average (at worst 0.56 too low). No other host was checked. The search can miss a lower form or path. A second one, with other random starts and twice the effort, moved 3 of 97 barriers by over 0.1 eV. VASP, on the same structures, came within 0.02 eV of 18 r²SCAN barriers of closed-shell defects in hosts with a gap, on average, and 0.11 at worst.", "migration_barrier_eV": {"r2SCAN": 0.85}, "r2SCAN_barrier_is_for_travel": "within the (0 0 1) plane", "highest_hop_in_which_the_guest_moves": {"top_over_the_lowest_form_eV": {"r2SCAN": 0.85}, "top_over_its_own_lower_end_in_r2SCAN_as_relaxed_eV": 0.81}, "diffusion_by_thermal_vacancies": {"about": "The activation energy is the formation energy, less the binding (positive if they attract), plus the migration barrier, all in r²SCAN.", "r2SCAN_vacancy_formation_eV": 2.34, "r2SCAN_binding_of_the_lowest_pair_eV": 0.06, "r2SCAN_activation_energy_eV": 3.13}, "directions": {"about": "These are r²SCAN's as relaxed, and those by extent count from form A. Directions and planes are in the conventional cell, and stand for their equivalents, which together may span more dimensions than one path does. All but the lowest had a lighter search, and so are upper bounds.", "r2SCAN_barriers_by_extent_of_travel_eV": {"within the (0 0 1) plane": 0.86, "in all three dimensions": 1.14}}, "path": {"about": "Structures and energies here are r²SCAN's as relaxed, before the final single points, and energies count from form A. A letter stands for all of a form's copies by symmetry, and a hop may be taken either way. Up to five of the lowest forms are listed, with those on the path. Other atoms than those named may lie well off their sites.", "forms": {"A": {"r2SCAN_energy_eV": 0.0, "is": "Ga on a site of Ti, with a site of Ti empty 2.9 Å from its own. Nearest to the guest are 11 Ti at 2.80 to 2.93 Å."}, "B": {"r2SCAN_energy_eV": 0.01, "is": "Ga on a site of Ti, with a site of Ti empty 4.1 Å from its own. Nearest to the guest are 12 Ti at 2.81 to 2.93 Å."}, "C": {"r2SCAN_energy_eV": 0.05, "is": "Ga on a site of Ti, with a site of Ti empty 2.9 Å from its own. Nearest to the guest are 11 Ti at 2.80 to 2.99 Å."}}, "hops": [{"hop": 1, "between": ["A", "C"], "largest_moves": "Ti by 2.7 Å", "r2SCAN_energies_along_it_eV": [0.0, 0.11, 0.42, 0.6, 0.57, 0.37, 0.13, 0.05]}, {"hop": 2, "between": ["C", "C"], "largest_moves": "Ga by 3.0 Å", "r2SCAN_energies_along_it_eV": [0.05, 0.15, 0.44, 0.74, 0.86, 0.74, 0.44, 0.15, 0.05], "is_the_highest": true}, {"hop": 3, "between": ["A", "A"], "largest_moves": "Ti by 2.7 Å", "r2SCAN_energies_along_it_eV": [0.0, 0.11, 0.35, 0.4, 0.38, 0.25, 0.11, 0.01]}], "a_sequence_of_hops_that_repeats": [1, 2, 1, 3], "at_the_highest_saddle": "Nearest to the guest are 4 Ti at 2.60 to 2.77 Å and 4 Ti at 3.00 Å."}, "r2SCAN_as_relaxed_by_sites_in_the_supercell_eV": {"96": 0.86}, "structures": {"about": "The cells are the host's r²SCAN ones. The atoms are those within 4.5 Å of the guest, in Å from it, as r²SCAN relaxed them. The saddle needn't lie beside the lowest form.", "space_group": "P6_3/mmc (194)", "conventional_cell_ang": [[2.935, 0.0, 0.0], [-1.468, 2.542, 0.0], [0.0, 0.0, 4.639]], "supercell_ang": [[11.742, 0.0, 0.0], [-5.871, 10.168, 0.0], [0.0, 0.0, 13.918]], "lowest_form": ["Ga 0.00 0.00 0.00", "Ti 1.47 -0.85 -2.23", "Ti 0.11 1.62 2.30", "Ti -1.35 -0.91 2.30", "Ti -1.43 -0.84 -2.31", "Ti 0.01 1.66 -2.31", "Ti 1.40 -2.49 0.09", "Ti 2.86 0.03 0.09", "Ti -1.46 2.49 0.02", "Ti -2.89 0.02 0.02", "Ti -1.43 -2.55 -0.03", "Ti 1.49 2.52 -0.03", "Ti -2.92 1.69 2.35", "Ti -2.95 1.71 -2.33", "Ti 2.98 1.68 -2.34", "Ti 0.03 -3.42 -2.34", "Ti -0.04 -3.45 2.34", "Ti 2.97 1.76 2.34"], "highest_saddle": ["Ga 0.00 0.00 0.00", "Ti -2.25 -1.30 0.00", "Ti 1.10 0.63 -2.41", "Ti 1.10 0.63 2.42", "Ti 2.40 1.38 0.00", "Ti -1.94 0.54 -2.22", "Ti -1.94 0.54 2.22", "Ti -0.50 -1.95 -2.22", "Ti -0.50 -1.95 2.22", "Ti -0.44 -3.69 0.00", "Ti -3.43 1.47 0.00", "Ti -0.51 3.05 -2.26", "Ti -0.51 3.05 2.26", "Ti 2.39 -1.97 -2.26", "Ti 2.39 -1.97 2.26", "Ti 3.85 -1.08 0.00", "Ti 0.99 3.87 0.00", "Ti 2.38 -3.71 0.00", "Ti -2.02 3.92 0.00"]}, "warnings_in_any_run_including_those_set_aside": {"cutoff_below_recommended": "The cutoff of 420 eV is below the recommended 500 eV."}, "run_times": ["a stretch of the search, which is many r²SCAN relaxations and elastic bands, in our DFT code, 2 runs (95 atoms): 4,579 to 6,318 s each on 16 vCPUs (AMD EPYC).", "r²SCAN single point, at the higher cutoff and on the finer mesh, in our DFT code, 5 runs (95 atoms): 260 to 314 s each on 16 vCPUs (AMD EPYC).", "r²SCAN relaxation and single point of a cell without the pair, in our DFT code, 3 runs (95 to 96 atoms): 350 to 453 s each on 16 vCPUs (AMD EPYC)."]}